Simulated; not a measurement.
{"formula": "FrNbS4", "space_group": "C2/c", "property": "relaxed structure and formation energy", "method": {"name": "r²SCAN+rVV10", "program": "dft", "known_error": "On compounds with a large volume per atom in our tests, it missed measured formation enthalpies by 0.06 eV per atom and volumes by 1.7% on average."}, "notes": ["DFT took every step of the relaxation. No distortion of lower symmetry was looked for, except any that an order of spins or orbitals brings, so the crystal may be unstable against one.", "The values with spin–orbit coupling rest on a further run, with no atom moved. All the others leave it out.", "The hull is built from a list of measured and predicted phases of these elements, in the same method. Most of those were relaxed by a learned potential and then loosely by DFT, which in a few left the potential's cell as it was.", "A label such as S1 counts that element's sites, in the structure's order.", "Our list of phases has no other structure of this formula, so none was compared.", "Nearly all the compounds of Fr from which the hull is built are copies of like elements' compounds, so a missing competing phase is likelier than usual.", "Francium has no stable isotope, so this crystal is radioactive.", "The gap in r²SCAN+rVV10 is typically 20 to 30% too narrow, by our tests."], "caution": "Some of these results are doubtful; see the notes after them.", "values": {"formation_energy_eV_per_atom": -1.033, "energy_above_hull_meV_per_atom": 75, "band_gap_eV": 1.16, "gap_is_direct": true, "least_direct_gap_eV": 1.16, "density_g_per_cm3": 3.65, "volume_Å3_per_atom": 33.65, "magnetic_order": "none", "formation_energy_with_spin_orbit_eV_per_atom": -1.033, "band_gap_with_spin_orbit_eV": 1.15, "least_direct_gap_with_spin_orbit_eV": 1.15, "dimensions_of_bonding": 3, "is_polar": false, "nearest_neighbours_Å": {"S–S": 2.06, "Nb–S": 2.35, "Fr–S": 3.57}, "neighbours": {"Fr": "8 S at 3.57 to 3.73 Å", "Nb": "6 S (2 at 2.35, 2 at 2.40 and 2 at 2.55 Å)", "S1": "1 S at 2.06 Å, 1 Nb at 2.40 Å (S–S–Nb 64°) and 2 Fr at 3.57 and 3.73 Å", "S2": "2 Nb at 2.35 and 2.55 Å (96° apart) and 2 Fr at 3.60 and 3.66 Å"}, "shortest_distances_of_other_pairs_Å": {"Nb–Nb": 3.63}, "lowest_mixture_of_other_formulas": [{"formula": "Fr3Nb2S11", "space_group": "P2_1/c", "share_of_atoms": 0.533, "formation_energy_eV_per_atom": -1.016, "structure_is_by_analogy": true}, {"formula": "FrNbS3", "space_group": "Pnma", "share_of_atoms": 0.333, "formation_energy_eV_per_atom": -1.308, "structure_is_by_analogy": true}, {"formula": "NbS3", "space_group": "P2_1/m", "share_of_atoms": 0.133, "formation_energy_eV_per_atom": -0.973, "structure_is_from": "the Materials Project"}], "energy_above_that_mixture_meV_per_atom": 75, "lower_form_from_a_second_start": {"space_group": "C2/c", "cell": {"a": 7.674, "b": 17.831, "c": 6.353, "beta": 55.78}, "sites": [["Fr", "4e", 0, 0.1564, 0.25], ["Nb", "4e", 0, 0.5461, 0.25], ["S", "8f", 0.0933, 0.3317, 0.5529], ["S", "8f", 0.2529, 0.4838, 0.2759]]}}, "structure": {"cell": {"a": 8.422, "b": 14.618, "c": 6.559, "beta": 89.83}, "sites": [["Fr", "4e", 0, 0.1328, 0.25], ["Nb", "4e", 0, 0.5532, 0.25], ["S", "8f", 0.0835, 0.2989, 0.6346], ["S", "8f", 0.1937, 0.4917, 0.4677]], "relaxed_in": "r²SCAN+rVV10", "before_relaxation": {"source": "a guess, made by putting other elements into another crystal's structure, with its cell estimated from like compounds, by learned potentials and a fit to DFT's volumes", "space_group": "C2/c", "cell": {"a": 8.308, "b": 15.426, "c": 6.563, "beta": 90.09}, "sites": [["Fr", "4e", 0, 0.1366, 0.25], ["Nb", "4e", 0, 0.5526, 0.25], ["S", "8f", 0.079, 0.3052, 0.6268], ["S", "8f", 0.1988, 0.4892, 0.4597]]}}, "notes_on_the_results": {"notes": ["Through its 6 S, Nb shares edges with 2 Nb. That count leaves out Fr.", "Started from a learned potential's guess instead, DFT relaxes the crystal into another form, with space group C2/c and 29.96 Å³ per atom, which is 26 meV per atom lower, and which the energy above the hull doesn't count.", "Neighbours in that form: Fr has 12 S at 3.57 to 4.23 Å [4 more S at 5.03 to 5.13 Å]. Nb has 6 S (2 at 2.32, 2 at 2.41 and 2 at 2.56 Å). S1 has 1 S at 2.07 Å, 1 Nb at 2.41 Å (S–S–Nb 65°) and 4 Fr at 3.94 to 4.23 Å. S2 has 2 Nb at 2.32 and 2.56 Å (94° apart) and 2 Fr at 3.57 and 3.73 Å. The shortest Nb–Nb distance is 3.58 Å.", "The other values and the later notes are of the crystal, and not of that form.", "The formation energy is relative to bcc Fr (a calculated form, as the solid has never been made), bcc Nb and orthorhombic S₈.", "The relaxed crystal is itself among the listed phases, one built by analogy with a form of CsNbS₄.", "No moments survive from a start with parallel spins.", "The band gap is direct, at the zone-boundary point k = (0, 1, 0). Here k is in the reciprocal axes of the conventional cell."]}, "run_times": {"relaxation_and_ground_state": ["The learned potential PET-MAD, first guess at the structure, which DFT may not use (12 atoms): 23 s on 4 vCPUs (AMD EPYC).", "r²SCAN+rVV10 single point, 3 runs (12 atoms): from 27 s (16 k-points) to 2.1 min (24 k-points, spin-polarised) on 4 vCPUs (Intel Xeon), summing to 4.0 min.", "r²SCAN+rVV10 single point, 2 runs (12 atoms): 16 s (90 k-points) and 24 s (128 k-points) on 16 vCPUs (Intel Xeon).", "r²SCAN+rVV10 relaxation, 3 runs (12 atoms): from 1.7 min (16 k-points, 7 steps) to 1.9 min (24 k-points, 10 steps) on 16 vCPUs (Intel Xeon), summing to 5.3 min.", "r²SCAN+rVV10 single point with band energies, 2 runs (12 atoms, 24 k-points): 15 s (bands at 32 k-points) and 16 s (bands at 69 k-points) on 16 vCPUs (Intel Xeon).", "r²SCAN+rVV10 single point with band energies (12 atoms, 24 k-points, bands at 8 k-points): 34 s on 4 vCPUs (Intel Xeon).", "r²SCAN+rVV10+SOC single point with band energies (12 atoms, 16 k-points, bands at 10 k-points): 71 s on 16 vCPUs (Intel Xeon).", "Together these used 2.4 vCPU-hours."]}}